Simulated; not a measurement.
{"formula": "La4AuAl12", "space_group": "Im-3m", "property": "electric field gradients and quadrupole couplings", "method": {"name": "r²SCAN", "program": "dft", "known_error": "In our tests on 74 crystals, 83 quadrupole couplings of various elements lay typically 10% from the measured ones, and within 25% four times in five, though small ones can be far off."}, "notes": ["The gradients are for atoms at rest. Vzz is the tensor's principal value of largest size. A coupling is the size of eQVzz/h, for the isotope's tabulated quadrupole moment Q (Stone, IAEA, INDC(NDS)-0833, 2021). A site's number counts its element's sites in the structure's order.", "Spin–orbit coupling is left out, which can move the gradients at and beside Au. In our tests it moved some heavy elements' by next to nothing, and Bi's in Bi₂Se₃ by over half."], "caution": "Some of these results are doubtful; see the notes after them.", "structure": {"cell": {"a": 8.962}, "sites": [["La", "8c", 0.25, 0.25, 0.25], ["Au", "2a", 0, 0, 0], ["Al", "12d", 0.25, 0, 0.5], ["Al", "12e", 0.3043, 0, 0]], "relaxed_in": "r²SCAN", "starting_structure": "a guess, made by putting other elements into a known structure and scaling its cell"}, "values": {"sites": {"La": {"Vzz_1e21_V_per_m2": 7.51, "asymmetry": 0.0, "isotope": "139La", "quadrupole_coupling_size_MHz": 37.4, "highest_NQR_line_MHz": 8.02}, "Au": {"Vzz_1e21_V_per_m2": 0.0}, "Al1": {"Vzz_1e21_V_per_m2": 1.74, "asymmetry": 0.0, "Vzz_axis": "along ⟨100⟩", "isotope": "27Al", "quadrupole_coupling_size_MHz": 6.19, "highest_NQR_line_MHz": 1.86}, "Al2": {"Vzz_1e21_V_per_m2": 0.97, "asymmetry": 0.0, "Vzz_axis": "along ⟨100⟩ (towards a neighbouring Au)", "isotope": "27Al", "quadrupole_coupling_size_MHz": 3.45, "highest_NQR_line_MHz": 1.03}}}, "ground_state": {"method": "r²SCAN", "program": "dft", "energy_above_hull_meV_per_atom": 93, "magnetic_order": "none"}, "notes_on_the_results": {"notes": ["By Löwdin's projections, Al1's p orbital along the axis of Vzz holds 0.62 electrons, and the two across it 0.72 each on average; Al2's p orbital along the axis of Vzz holds 0.72 electrons, and the two across it 0.70 each on average. These counts move charge from anions to cations, so they compare only between sites with like neighbours, and to about 0.03 electron. In our tests an imbalance of under 0.2 electron followed the gradient poorly.", "At La, a coarser mesh of k-points may change the gradient by up to a quarter, or by 0.04 × 10²¹ V/m² where it is small."]}, "run_times": {"this_property": ["r²SCAN single point with electric field gradients (17 atoms, 8×8×8 k-mesh): 6 s on 16 vCPUs (AMD EPYC).", "r²SCAN single point with electric field gradients (17 atoms, 7×7×7 k-mesh): 12 s on 4 vCPUs (AMD EPYC).", "r²SCAN single point (17 atoms, 7×7×7 k-mesh): 18 s on 4 vCPUs (AMD EPYC).", "Together these used 3.6 vCPU-minutes."]}}